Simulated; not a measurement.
{"formula": "InGa3As4", "space_group": "P-43m", "property": "spin–orbit splittings at the band edges", "method": {"name": "r²SCAN with spin–orbit coupling", "program": "dft", "known_error": "In our tests on 11 semiconductors with no atom heavier than tellurium, r²SCAN's split-off energies were typically 5% under the measured ones (in Carrier and Wei, arXiv:cond-mat/0403409), while its gaps are usually too narrow, and its spin splittings have had only one test against measurement (Sakano et al., arXiv:1205.3005)."}, "notes": ["The bands, and so the gap, were made self-consistent with spin–orbit coupling, with no atom moved."], "caution": "The crystal's structure or ground state is in some doubt; see the notes after the results.", "structure": {"cell": {"a": 5.757}, "sites": [["In", "1a", 0, 0, 0], ["Ga", "3c", 0, 0.5, 0.5], ["As", "4e", 0.2596, 0.2596, 0.2596]], "relaxed_in": "r²SCAN+rVV10", "starting_structure": "an ordered model of a disordered alloy, made by putting other elements into a structure from the Materials Project or the Crystallography Open Database and relaxing it with the learned potential PET-OMat"}, "values": {"r²SCAN_gap_without_the_coupling_eV": 0.64, "r²SCAN_gap_with_the_coupling_eV": 0.53, "valence_top_at": "Γ", "conduction_bottom_at": "Γ", "valence_split_off_energy_eV": 0.34, "valence_spin_splitting_meV": 0, "conduction_spin_splitting_meV": 0, "conduction_spin_splitting_coefficient_α_eV_Å": "under 0.05"}, "measured": ["Measured on In0.25Ga0.75As (alloy, F-43m): band gap 1.18 eV (film, strained on GaAs, optical measurement)."], "ground_state": {"method": "r²SCAN+rVV10", "program": "dft", "energy_above_hull_meV_per_atom": 20, "magnetic_order": "none"}, "notes_on_the_results": {"notes": ["Without the coupling, the valence edge at Γ is a threefold level. With it, the edge there is fourfold, counting spins, and a twofold level lies 337 meV lower, which is the split-off energy.", "Without the coupling, the conduction edge isn't a threefold level that lies clear of the other bands, so it gets no split-off energy.", "Spins at the valence edge: the band's two branches lie within 1 meV of each other. At Γ the level is fourfold, or nearly, so no one linear coefficient describes it.", "Spins at the conduction edge: the band's two branches lie within 1 meV of each other. Near Γ they have no splitting that is linear in k, or one with a coefficient under 0.05 eV Å.", "The remaining notes are on the crystal's structure and ground state.", "At its size, the gap in r²SCAN+rVV10 is typically 20 to 40% too narrow, by our tests, and can be under half the real one."]}, "run_times": {"this_property": ["r²SCAN single point, 2 runs (8 atoms): 5 s (54 k-points) and 7 s (256 k-points) on 4 vCPUs (AMD EPYC).", "r²SCAN single point with band energies, 2 runs (8 atoms, 128 k-points): 5 s (bands at 2 k-points) and 11 s (bands at 48 k-points) on 4 vCPUs (AMD EPYC).", "r²SCAN+SOC single point with band energies (8 atoms, 5×5×5 k-mesh, with a search for the band edges over many further k-points): 11 s on 16 vCPUs (AMD EPYC).", "Together these used 4.8 vCPU-minutes."]}}